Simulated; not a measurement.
{"formula": "Al2O3", "space_group": "R-3c", "property": "point defect", "of": {"defect": "V on Al's site"}, "method": {"name": "HSE06 supercell at one k-point, with the atoms relaxed from where r²SCAN left them after a search in PBEsol, and corrected for its size, with r²SCAN's changes of energy in a larger supercell of 190 atoms", "program": "VASP 6.6.1, with our DFT code for the band gap and the permittivities, and pydefect 0.10.1 for the correction", "known_error": "Twelve levels of V to Ni in five semiconductors, none an oxide or halide, lay 0.2 eV too near the valence band on average and up to 0.75; those tests had no larger supercell and no relaxation in the hybrid."}, "notes": ["Charges from +2 to −2 were calculated, in a supercell of 80 atoms whose images lie 9.5 Å apart. There, at one mean-value k-point, away from Γ, VASP relaxed 27 defect structures with PBEsol, and then, with r²SCAN, the best at each charge that the defect held. A relaxation stops, often at its first step in the second functional, once it is predicted to gain under 4 meV more in the first or 8 meV in the second, and that gain is counted. One that runs out of steps may have up to 50 meV left. The size correction (after Kumagai and Oba) uses a static permittivity of 9.3 to 11.3 by axis.", "Where V has a partly filled d or f shell, its levels are less sure, since its starting structures and spins are r²SCAN's, and a hybrid too can misplace such a shell.", "Only the nearest neighbours are listed, so longer bonds may be left out.", "The remaining notes are on the crystal's structure and ground state.", "The gap in r²SCAN is typically 20 to 30% too narrow, by our tests."], "caution": "Some of these results are doubtful; see the notes after them.", "values": {"host_band_gap_eV": 8.09, "stable_charges": [2, 1, 0, -1], "transition_levels": [{"charges": "+2/+1", "above_valence_band_eV": 1.3, "below_conduction_band_eV": 6.79}, {"charges": "+1/0", "above_valence_band_eV": 2.6, "below_conduction_band_eV": 5.49}, {"charges": "0/-1", "above_valence_band_eV": 5.05, "below_conduction_band_eV": 3.05}], "capture_of_a_carrier": {"charge_before": -1, "captures": "hole", "zero_phonon_line_eV": 5.05, "relaxation_energy_eV": 1.11, "mean_phonon_energy_meV": 93, "huang_rhys_factor": 11.9, "classical_barrier_to_nonradiative_capture_eV": 3.48, "emission_peak_if_radiative_eV": 3.94, "emission_width_at_300_K_eV": 0.78}}, "structure": {"cell": {"a": 4.759, "c": 12.995}, "sites": [["Al", "12c", 0, 0, 0.1481], ["O", "18e", 0.3064, 0, 0.25]], "relaxed_in": "r²SCAN", "starting_structure": "a measured one from the Crystallography Open Database"}, "ground_state": {"method": "r²SCAN", "program": "our DFT code", "energy_above_hull_meV_per_atom": 0, "magnetic_order": "none"}, "notes_on_the_results": {"notes": ["VASP then relaxed the perfect cell and five of the defect's structures in HSE06, on the same lattice. The perfect cell's atoms hardly moved. The valence-band top is the perfect cell's highest level, moved by r²SCAN's step from its k-point to the true top, and the gap of 8.1 eV is HSE06's by our DFT code.", "With r²SCAN, VASP also relaxed the states that are stable or nearly so in a larger supercell, of 190 atoms whose images lie 12.7 Å apart, and corrected them likewise. That changed their energies by −0.02 eV at +2, 0.00 eV at +1, −0.01 eV at 0 and −0.05 eV at −1. HSE06 wasn't run in that cell, and its energies at those charges are given the same changes.", "As the Fermi level rises through the gap, the defect's charge goes from +2 to +1, then 0, then −1. (+2/+1) lies 1.30 eV above the valence-band top and 6.79 eV below the conduction-band bottom. (+1/0) lies 2.60 eV above the valence-band top and 5.49 eV below the conduction-band bottom. (0/−1) lies 5.05 eV above the valence-band top and 3.05 eV below the conduction-band bottom.", "Counting from the valence-band top, the study from r²SCAN's energies, in the same gap, has (+2/+1) at 1.92 eV; (+1/0) at 3.06 eV; (0/−1) at 5.22 eV.", "At a charge of +2, it has 6 O at 1.76 to 1.99 Å, where Al had 6 O at 1.86 to 1.97 Å. At a charge of +1, with one unpaired electron and 93% of the atoms' spin on one V, it has 6 O at 1.80 to 2.00 Å, where Al had 6 O at 1.86 to 1.97 Å. At a charge of 0, with two unpaired electrons and 98% of the atoms' spin on one V, it has 6 O at 1.93 to 2.03 Å, where Al had 6 O at 1.86 to 1.97 Å. At a charge of −1, with three unpaired electrons and 98% of the atoms' spin on one V, it has 6 O at 2.01 to 2.08 Å, where Al had 6 O at 1.86 to 1.97 Å.", "The defect's own relaxation in HSE06 gained 0.03 eV at +2, 0.01 eV at +1, 0.01 eV at 0, 0.01 eV at −1 and 0.04 eV at −2.", "At a charge of −1 the defect can capture a hole from the valence-band top, which frees 5.05 eV. The atoms then move, by 0.9 amu^½ Å in mass-weighted distance, and give 1.11 eV to phonons, so the emission peaks at 3.94 eV. Of that relaxation, 0.51 eV is the correction for the cell's size, mostly for the ions' polarisation beyond it. The motion and its forces are only those within the cell. By the forces that set off that motion, the phonons' mean energy is 93 meV, and so the Huang–Rhys factor is 12. That makes the band 0.76 eV wide at half its height in the cold, and 0.78 eV at 300 K. The two states' parabolas cross 3.5 eV up, which is the classical barrier to capture without light. Any error in HSE06's gap passes into these energies. Stiff modes rule the phonons' mean energy, so the Huang–Rhys factor is a lower bound. This isn't the light of a transition within V's own d or f shells, which wasn't calculated. In our one test, HSE06 put the emission of C in GaN 0.6 eV too low.", "HSE06 often makes so wide a gap too narrow, by a few tenths of an eV or, in the widest, by over 2 eV, so levels may lie further from one edge or both than is given, and one just inside the true gap may be missed."]}, "run_times": {"this_property": ["Our DFT code, r²SCAN single point (10 atoms, 100 k-points): 6 s on 4 vCPUs (Intel Xeon).", "Our DFT code, HSE06 single point with band energies (10 atoms, 4×4×4 k-mesh, bands at 1 k-point): 9 s on 16 vCPUs (AMD EPYC).", "Our DFT code, r²SCAN single point with band energies (10 atoms, 6×6×6 k-mesh, bands at 4 k-points): 5 s on 4 vCPUs (Intel Xeon).", "Our DFT code, r²SCAN DFPT Γ-point phonons, permittivity and Born charges with their ground state (10 atoms, 100 k-points, 100-point k-mesh for the density and further k-points of its own for the field's response): 9 s on 16 vCPUs (AMD EPYC).", "pydefect, finite-size charge corrections, 30 runs: 1 to 3 s each on 4 vCPUs (AMD EPYC), summing to 64 s.", "Its runs, timed or not, include those on the perfect crystal, and the semilocal search for the defect's structures."]}}